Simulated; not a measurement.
{"formula": "Ba2Ag6ZnSn", "space_group": "R-3m", "property": "relaxed structure and formation energy", "method": {"name": "r²SCAN", "program": "dft", "known_error": "On alloys and other crystals with few anions or none in our tests, it missed measured formation enthalpies by 0.05 eV per atom and volumes by 1.5% on average. Its competing phases and elements may have used any of our builds. Put on one zero, their energies agreed within 0.13 meV per atom in nine of ten, but about one magnetic run in fifty ended in another state."}, "notes": ["A learned potential took the relaxation's first steps, and DFT finished it. No distortion of lower symmetry was looked for, except any that an order of spins or orbitals brings, so the crystal may be unstable against one.", "The values with spin–orbit coupling rest on a further run, with no atom moved. All the others leave it out.", "The hull is built from a list of measured and predicted phases of these elements, in the same method. Most of those were relaxed by a learned potential and then loosely by DFT, which in a few left the potential's cell as it was.", "In our tests the cohesive energies of 22 transition metals missed by 0.4 eV per atom on average, and a compound carries its elements' errors in proportion.", "The states at the Fermi level are averaged over about 0.1 eV.", "The formation energy is relative to bcc Ba, fcc Ag, hcp Zn and grey Sn.", "Our list of phases has no other structure of this formula, so none was compared.", "r²SCAN puts grey tin, the reference for Sn, about 0.1 eV per atom too far below white tin, the metal (against the real difference in Mehl et al., arXiv:2010.07168). So a metal's formation energy can be about 0.1 eV too high for each Sn atom, as our fit to measured intermetallics also finds, with a wide scatter. That changes its energy above the hull only where elemental Sn is a competing phase."], "values": {"formation_energy_eV_per_atom": -0.211, "energy_above_hull_meV_per_atom": 81, "cohesive_energy_eV_per_atom": 2.81, "band_gap_eV": 0.0, "states_at_fermi_level_per_eV_per_atom": 0.33, "unenhanced_sommerfeld_coefficient_mJ_per_K2_per_mol_of_atoms": 0.77, "density_g_per_cm3": 7.07, "volume_Å3_per_atom": 25.98, "magnetic_order": "none", "formation_energy_with_spin_orbit_eV_per_atom": -0.211, "band_gap_with_spin_orbit_eV": 0.0, "states_at_fermi_level_with_spin_orbit_per_eV_per_atom": 0.33, "dimensions_of_bonding": 3, "is_polar": false, "nearest_neighbours_Å": {"Ag–Zn": 2.51, "Ag–Sn": 2.79, "Ba–Ag": 3.53}, "neighbours": {"Ba": "12 Ag (3 at 3.53, 6 at 3.76 and 3 at 3.90 Å), 1 Zn at 3.96 Å, 3 Sn at 4.10 Å and 3 Ba at 4.35 Å", "Ag": "1 Zn at 2.51 Å, 1 Sn at 2.79 Å, 4 Ag (2 at 2.85 and 2 at 2.92 Å) and 4 Ba (1 at 3.53, 2 at 3.76 and 1 at 3.90 Å)", "Zn": "6 Ag at 2.51 Å and 2 Ba at 3.96 Å", "Sn": "6 Ag at 2.79 Å and 6 Ba at 4.10 Å [icosahedron]"}, "lowest_mixture_of_other_formulas": [{"formula": "BaAgSn", "space_group": "Imm2", "share_of_atoms": 0.3, "formation_energy_eV_per_atom": -0.583, "structure_is_from": "OQMD"}, {"formula": "BaAg3Zn2", "space_group": "Cmcm", "share_of_atoms": 0.3, "formation_energy_eV_per_atom": -0.225, "structure_is_from": "OQMD"}, {"formula": "BaAg5", "space_group": "P6/mmm", "share_of_atoms": 0.225, "formation_energy_eV_per_atom": -0.164, "structure_is_from": "the Materials Project"}, {"formula": "BaAg13", "space_group": "Fm-3c", "share_of_atoms": 0.175, "formation_energy_eV_per_atom": -0.075, "structure_is_by_analogy": true}], "energy_above_that_mixture_meV_per_atom": 81}, "structure": {"cell": {"a": 6.94, "c": 18.685}, "sites": [["Ba", "6c", 0, 0, 0.2121], ["Ag", "18h", 0.1369, 0.8631, 0.6207], ["Zn", "3a", 0, 0, 0], ["Sn", "3b", 0, 0, 0.5]], "relaxed_in": "r²SCAN", "before_relaxation": {"source": "a calculated one from the Alexandria database", "space_group": "R-3m", "cell": {"a": 7.018, "c": 18.859}, "sites": [["Ba", "6c", 0, 0, 0.2131], ["Ag", "18h", 0.1378, 0.8622, 0.6191], ["Zn", "3a", 0, 0, 0], ["Sn", "3b", 0, 0, 0.5]]}}, "notes_on_the_results": {"notes": ["No lower state came from starting with parallel spins."]}, "run_times": {"relaxation_and_ground_state": ["The learned potential PET-MAD, first guess at the structure, which DFT may not use (10 atoms): 15 s on 4 vCPUs (AMD EPYC).", "r²SCAN single point, 5 runs (10 atoms): from 13 s (50 k-points, spin-polarised) to 28 s (5×5×5 k-mesh, spin-polarised, light settings) on 4 vCPUs (Intel Xeon), summing to 1.8 min.", "r²SCAN relaxation (10 atoms, 196 k-points, 5 steps): 7 s on 16 vCPUs (AMD EPYC).", "r²SCAN single point with band energies (10 atoms, 6×6×6 k-mesh, bands at 111 k-points): 35 s on 16 vCPUs (Intel Xeon).", "r²SCAN single point with density of states (10 atoms, 108 k-points, 864-point k-mesh for the density of states): 8 s on 16 vCPUs (AMD EPYC).", "r²SCAN+SOC single point with density of states (10 atoms, 108 k-points, 864-point k-mesh for the density of states): 56 s on 16 vCPUs (Intel Xeon).", "Together these used 36 vCPU-minutes."]}}